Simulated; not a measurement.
{"material": "amorphous SiO₂/largely crystalline HfO₂ with an oxide layer of 75% Zr and 25% Dy", "family": "dipole layers between amorphous silica and largely crystalline hafnia", "design": {"dopant": "Dy", "codopant": "Zr", "share": 75}, "added_cations_1e14_per_cm2": {"Dy": 1.81, "Zr": 5.44}, "method": "Learned potentials made this structure. NEP89 quenched the two films, and PET-MAD relaxed them, and then, with every mass set to 25 u, melted the middle of the stack at 5000 K, held it at 3200 K for 4.5 ps, cooled it to 1400 K in 9 ps and then to 100 K, and relaxed it. r²SCAN in our DFT code at 500 eV (PAW, Γ point, dipole correction) then relaxed it for up to 12 steps, towards 0.12 eV/Å. Atoms tagged 0 stayed where the potentials put them, and those tagged 2 moved as one body. The undoped stacks' and crystalline oxides' values were calculated beforehand in our DFT code, with the same PAW files. A threshold shift is the vacuum step of a blank, which is the same stack with a layer of HfO₂, less this stack's. The learned potential is poor for open 4f shells, so it melted Y in place of Dy, and only the DFT relaxation tells the two apart. There Dy is trivalent, with its 4f electrons held in the core, so their levels are left out of the gap.", "check_against_measurements": "This method missed its check: for six elements, differences between mean shifts were 0.32 V off, where 0.25 was allowed and predicting no change gives 0.44. That supports a large change's direction, and not its size. The other quantities are unchecked. Measured with Dy alone, in other stacks: about −0.25 V from a 1 nm cap, of which an unknown share reached the interface (Van Elshocht et al., Journal of Vacuum Science and Technology B 27, 209, 2009). No measured shift was compared for Zr.", "limits": "There is no silicon channel, gate metal or fixed charge, and the layer was put at the interface by hand. The potentials have no explicit long-range electrostatics. PET-MAD's energies favour large dipoles more than r²SCAN's do, so it probably exaggerates differences between layers. The slab's free faces can set its gap. The melt's height is fixed by an assumed volume for each oxide, which the added thickness mostly repeats.", "note": "This is one small glass. Its step scatters from glass to glass by 0.6 to 1.2 V, depending on the layer, so only the mean of many is a prediction. A state's shares are as our DFT code divides it among the atoms, and another division would give other shares.", "caution": "Some of these results are doubtful; see the notes after them.", "zero_of_the_shifts": "The blank only adds HfO₂ to HfO₂, which should shift nothing, yet its vacuum step lies 0.26 ± 0.05 V from that of the stack with no layer, for an unknown cause. So the zero of these shifts is unsure by about that much, and those from the blank were mostly more negative than the measured ones. This layer's mean shift is negative from the blank and positive from the stack with no layer, so the calculation doesn't show which way it moves a threshold.", "threshold_shift_of_all_cells_V": {"mean": -0.199, "standard_error": 0.063, "cells": 128, "mean_from_the_stack_with_no_layer": 0.065}, "r2SCAN": {"vacuum_step_hafnia_less_silica_eV": -0.354, "slab_gap_eV": 4.174, "highest_filled_state_shares": {"O": 0.95, "Si": 0.0, "Hf": 0.04, "Zr": 0.0, "Dy": 0.0}, "lowest_empty_state_shares": {"O": 0.36, "Si": 0.01, "Hf": 0.31, "Zr": 0.3, "Dy": 0.01}, "threshold_shift_V": -1.268, "largest_force_left_eV_per_angstrom": 0.198, "dopants": {"Dy": {"effective_coordination_number": 4.61, "oxygen_bond_angstrom": 2.231, "share_of_its_oxygens_on_Si": 0.55, "share_of_its_oxygens_on_Hf": 0.45}, "Zr": {"effective_coordination_number": 5.39, "oxygen_bond_angstrom": 2.08, "share_of_its_oxygens_on_Si": 0.25, "share_of_its_oxygens_on_Hf": 0.68}}, "Si_O_Si_bridges": 41, "oxygens_on_one_Si": 14, "O_O_bonds": 0}, "structure_from_the_learned_potentials": {"cell_angstrom": [10.5, 10.5, 29.0], "elements": "O Si O Si O O O Si Si Si Si O O O O O O O Si O O O O O O O O Si Si O O O Si Si Si Si O O O O O Si O Si Si O O Si O O O Si Si Si O O Si O O O O O O O O O O Si Si O O Si O O O O Hf O Hf O Hf O O O O O O O Hf O O O O Hf O Hf Hf Hf Hf Hf O O O O O O O O Hf Hf O O O O O O O O Hf Hf O O Hf O Hf O O Hf O Hf O Hf O O Hf O Hf O Hf Hf O Hf O O O Zr Zr Dy O O O O O O O O Zr O Zr Zr O O O O Dy O Zr", "tags": "11100011011101111000110011011101001011001111000111100000000100000100000112211211111112122112122122112222121111211122211212222222211211212212112211111111111111111111111", "positions_angstrom": [[9.736, 3.616, 10.782], [4.992, 2.703, 13.902], [7.24, 2.616, 10.155], [8.991, 2.382, 6.341], [5.299, 9.043, 7.24], [9.316, 6.219, 5.255], [3.37, 10.214, 12.485], [8.877, 0.354, 11.589], [4.609, 7.704, 7.823], [2.872, 1.225, 12.369], [9.553, 8.406, 16.067], [1.812, 9.79, 9.839], [9.418, 9.768, 7.602], [10.45, 10.386, 11.675], [7.517, 5.104, 9.938], [0.838, 5.367, 11.684], [4.124, 5.152, 9.727], [3.86, 3.095, 8.128], [1.38, 1.75, 6.7], [6.755, 5.609, 5.248], [3.934, 2.387, 12.725], [4.569, 7.649, 9.459], [10.026, 8.776, 5.254], [5.055, 3.831, 5.989], [7.823, 4.408, 12.398], [8.626, 0.552, 9.983], [8.08, 2.36, 7.695], [4.464, 6.475, 10.596], [0.349, 4.729, 10.22], [1.78, 6.513, 13.9], [10.437, 7.407, 7.453], [8.772, 1.732, 12.45], [5.292, 5.45, 5.921], [2.692, 6.386, 6.272], [2.523, 0.684, 9.394], [8.342, 5.941, 8.881], [5.248, 4.318, 13.856], [9.933, 5.737, 9.392], [0.071, 2.704, 6.613], [8.96, 0.892, 5.636], [1.709, 4.208, 9.523], [0.719, 9.226, 10.872], [1.575, 1.528, 13.408], [1.697, 6.606, 12.289], [9.948, 10.167, 6.104], [8.339, 5.241, 7.44], [8.464, 3.611, 5.422], [7.641, 1.463, 9.038], [7.939, 9.934, 12.533], [1.177, 8.113, 11.966], [4.503, 2.657, 17.894], [4.161, 2.634, 6.606], [5.199, 0.071, 7.755], [8.218, 5.172, 5.821], [0.951, 0.298, 6.102], [2.693, 2.35, 5.934], [10.4, 7.28, 5.822], [2.547, 5.174, 7.365], [3.906, 0.121, 8.733], [10.174, 8.485, 9.922], [8.208, 7.57, 8.722], [5.4, 6.366, 7.288], [3.919, 6.022, 5.238], [6.625, 0.3, 8.463], [1.715, 1.569, 8.263], [2.544, 1.555, 10.77], [4.995, 1.237, 6.629], [9.597, 8.398, 8.452], [3.162, 4.442, 8.693], [3.12, 7.67, 7.166], [1.366, 6.71, 5.42], [8.022, 3.861, 10.885], [7.086, 6.272, 15.272], [1.869, 9.764, 23.758], [1.87, 6.266, 23.762], [0.973, 4.76, 17.884], [5.232, 4.378, 19.288], [1.868, 2.764, 23.758], [5.634, 1.277, 16.608], [9.348, 1.299, 18.241], [4.486, 1.061, 19.472], [2.586, 1.648, 19.161], [6.362, 1.882, 13.642], [4.36, 10.36, 17.676], [1.434, 10.213, 17.402], [4.274, 4.517, 21.749], [5.654, 7.685, 13.658], [9.524, 4.522, 21.747], [3.02, 8.015, 23.334], [1.718, 7.166, 17.03], [8.007, 9.57, 19.903], [9.528, 8.014, 21.749], [0.46, 6.377, 20.053], [3.017, 1.015, 23.331], [6.795, 1.017, 21.945], [9.375, 2.566, 16.53], [0.434, 9.764, 22.229], [5.685, 6.266, 22.233], [5.446, 8.033, 19.287], [9.364, 8.23, 19.585], [9.521, 1.021, 21.746], [1.549, 4.517, 21.944], [9.56, 9.768, 23.697], [9.558, 2.769, 23.698], [8.548, 6.342, 19.12], [9.562, 6.266, 23.704], [2.554, 4.425, 15.857], [10.23, 4.019, 15.099], [2.001, 6.289, 18.797], [2.579, 3.329, 17.454], [6.799, 4.518, 21.943], [5.508, 2.648, 20.218], [6.503, 7.717, 17.591], [3.324, 4.778, 18.853], [4.27, 1.016, 21.748], [7.121, 6.266, 23.761], [4.311, 9.767, 23.706], [4.401, 2.25, 15.35], [7.711, 0.569, 14.224], [8.266, 1.017, 23.33], [3.555, 7.771, 18.77], [4.311, 6.264, 23.702], [8.27, 8.015, 23.333], [1.554, 8.016, 21.942], [3.017, 4.514, 23.332], [7.118, 2.768, 23.76], [6.801, 8.015, 21.944], [5.681, 2.767, 22.232], [7.12, 9.765, 23.759], [7.952, 1.135, 19.751], [6.251, 4.806, 17.715], [5.682, 9.765, 22.233], [8.103, 3.133, 19.923], [6.471, 1.045, 18.495], [0.432, 2.767, 22.229], [5.66, 6.233, 20.082], [8.268, 4.517, 23.332], [1.546, 1.016, 21.942], [6.255, 8.189, 15.522], [0.434, 6.267, 22.233], [5.314, 9.81, 20.16], [9.578, 4.366, 19.577], [4.276, 8.022, 21.751], [4.308, 2.766, 23.701], [6.034, 10.254, 15.28], [6.436, 5.722, 13.316], [0.972, 5.611, 15.718], [3.588, 8.475, 13.675], [0.221, 9.154, 15.237], [9.634, 6.754, 15.986], [9.699, 1.302, 14.849], [4.26, 7.958, 15.814], [8.194, 9.034, 15.387], [3.228, 6.742, 11.692], [7.523, 1.897, 16.078], [8.919, 4.215, 17.564], [7.772, 5.91, 17.23], [0.365, 9.699, 20.045], [3.006, 8.951, 17.014], [1.114, 0.412, 15.392], [9.566, 8.657, 17.666], [0.328, 2.825, 20.02], [5.73, 6.234, 11.502], [0.984, 2.102, 16.833], [10.343, 2.916, 13.193], [2.795, 9.927, 15.159], [0.761, 0.881, 18.983]]}, "structure_after_r2SCAN": {"cell_angstrom": [10.5, 10.5, 29.0], "elements": "O Si O Si O O O Si Si Si Si O O O O O O O Si O O O O O O O O Si Si O O O Si Si Si Si O O O O O Si O Si Si O O Si O O O Si Si Si O O Si O O O O O O O O O O Si Si O O Si O O O O Hf O Hf O Hf O O O O O O O Hf O O O O Hf O Hf Hf Hf Hf Hf O O O O O O O O Hf Hf O O O O O O O O Hf Hf O O Hf O Hf O O Hf O Hf O Hf O O Hf O Hf O Hf Hf O Hf O O O Zr Zr Dy O O O O O O O O Zr O Zr Zr O O O O Dy O Zr", "tags": "11100011011101111000110011011101001011001111000111100000000100000100000112211211111112122112122122112222121111211122211212222222211211212212112211111111111111111111111", "positions_angstrom": [[9.795, 3.637, 10.717], [5.053, 2.87, 13.873], [7.248, 2.585, 10.163], [8.991, 2.382, 6.341], [5.299, 9.043, 7.24], [9.316, 6.219, 5.255], [3.658, 10.268, 12.254], [8.949, 0.454, 11.483], [4.609, 7.704, 7.823], [3.159, 1.276, 12.214], [9.937, 8.601, 15.74], [1.814, 9.838, 9.791], [9.418, 9.768, 7.602], [10.523, 10.505, 11.62], [7.545, 5.044, 9.896], [0.904, 5.448, 11.637], [4.159, 5.161, 9.678], [3.86, 3.095, 8.128], [1.38, 1.75, 6.7], [6.755, 5.609, 5.248], [4.217, 2.458, 12.558], [4.622, 7.675, 9.439], [10.026, 8.776, 5.254], [5.055, 3.831, 5.989], [7.888, 4.414, 12.348], [8.733, 0.616, 9.877], [8.08, 2.36, 7.695], [4.539, 6.475, 10.541], [0.374, 4.79, 10.196], [1.994, 6.675, 13.79], [10.437, 7.407, 7.453], [8.849, 1.846, 12.346], [5.292, 5.45, 5.921], [2.692, 6.386, 6.272], [2.55, 0.711, 9.367], [8.342, 5.941, 8.881], [5.322, 4.467, 13.846], [9.941, 5.79, 9.387], [0.071, 2.704, 6.613], [8.96, 0.892, 5.636], [1.72, 4.228, 9.514], [0.731, 9.296, 10.829], [1.894, 1.599, 13.242], [1.789, 6.7, 12.208], [9.948, 10.167, 6.104], [8.339, 5.241, 7.44], [8.464, 3.611, 5.422], [7.643, 1.468, 9.015], [7.997, 10.056, 12.404], [1.232, 8.18, 11.873], [5.084, 2.847, 17.617], [4.161, 2.634, 6.606], [5.199, 0.071, 7.755], [8.218, 5.172, 5.821], [0.951, 0.298, 6.102], [2.693, 2.35, 5.934], [10.4, 7.28, 5.822], [2.547, 5.174, 7.365], [3.906, 0.121, 8.733], [10.15, 8.549, 9.922], [8.208, 7.57, 8.722], [5.4, 6.366, 7.288], [3.919, 6.022, 5.238], [6.625, 0.3, 8.463], [1.715, 1.569, 8.263], [2.676, 1.646, 10.678], [4.995, 1.237, 6.629], [9.597, 8.398, 8.452], [3.162, 4.442, 8.693], [3.12, 7.67, 7.166], [1.366, 6.71, 5.42], [8.072, 3.826, 10.864], [7.432, 6.412, 15.034], [2.505, 9.96, 23.403], [2.506, 6.462, 23.407], [1.429, 4.878, 17.613], [5.755, 4.526, 18.974], [2.503, 2.96, 23.403], [6.016, 1.473, 16.275], [9.833, 1.514, 17.958], [5.007, 1.233, 19.142], [3.12, 1.826, 18.778], [6.436, 2.04, 13.92], [4.753, 10.539, 17.399], [1.83, 10.397, 17.136], [4.91, 4.712, 21.393], [5.928, 7.794, 13.446], [10.159, 4.718, 21.392], [3.656, 8.211, 22.978], [2.086, 7.343, 16.777], [8.641, 9.893, 19.644], [10.163, 8.21, 21.394], [1.036, 6.511, 19.737], [3.652, 1.21, 22.976], [7.431, 1.213, 21.59], [9.804, 2.732, 16.282], [1.07, 9.96, 21.874], [6.32, 6.462, 21.878], [5.833, 8.201, 19.034], [9.911, 8.516, 19.268], [10.156, 1.217, 21.391], [2.185, 4.712, 21.589], [10.196, 9.964, 23.342], [10.194, 2.964, 23.343], [9.112, 6.579, 18.825], [10.198, 6.462, 23.349], [2.973, 4.735, 15.566], [10.62, 4.122, 14.764], [2.526, 6.405, 18.456], [3.167, 3.438, 16.992], [7.435, 4.713, 21.587], [6.21, 2.764, 19.849], [6.908, 7.893, 17.346], [3.883, 4.93, 18.412], [4.906, 1.212, 21.393], [7.757, 6.462, 23.406], [4.947, 9.963, 23.351], [4.322, 2.386, 15.284], [8.036, 0.704, 14.116], [8.902, 1.212, 22.975], [3.952, 7.962, 18.526], [4.947, 6.459, 23.346], [8.906, 8.211, 22.977], [2.19, 8.211, 21.587], [3.652, 4.71, 22.977], [7.754, 2.964, 23.404], [7.437, 8.21, 21.589], [6.316, 2.963, 21.877], [7.756, 9.96, 23.404], [8.333, 1.414, 19.409], [6.793, 4.953, 17.431], [6.318, 9.961, 21.878], [8.72, 3.373, 19.55], [6.939, 1.153, 18.068], [1.067, 2.962, 21.874], [6.193, 6.4, 19.746], [8.904, 4.712, 22.977], [2.181, 1.211, 21.586], [6.591, 8.316, 15.295], [1.069, 6.463, 21.877], [5.929, 10.011, 19.813], [10.206, 4.618, 19.221], [4.912, 8.217, 21.396], [4.944, 2.961, 23.346], [6.385, 10.341, 15.114], [6.6, 5.793, 13.234], [1.261, 5.709, 15.554], [3.858, 8.522, 13.493], [0.616, 9.312, 14.914], [9.974, 6.952, 15.685], [10.066, 1.41, 14.612], [4.613, 8.068, 15.603], [8.562, 9.207, 15.066], [3.3, 6.802, 11.579], [7.97, 2.053, 15.86], [9.45, 4.469, 17.204], [8.259, 6.149, 16.997], [0.975, 9.876, 19.7], [3.379, 9.131, 16.788], [1.512, 0.564, 15.169], [9.942, 8.896, 17.325], [0.921, 3.037, 19.693], [5.811, 6.217, 11.414], [1.437, 2.303, 16.514], [10.636, 2.919, 12.983], [3.189, 10.052, 14.918], [1.246, 1.146, 18.734]]}, "notes_on_the_results": {"known_limit": "Where our DFT code holds a lanthanide's 4f shell in the core, it uses pslibrary's PAW files with an added f projector. That projector was set by agreement with VASP, so a repeat in VASP isn't wholly independent. "}, "run_times": ["melt and quench of 2 cells with the learned potential PET-MAD, 64 runs (167 atoms): 2,020 to 5,222 s each on 4 vCPUs (AMD EPYC, Intel Xeon).", "r²SCAN relaxation in our DFT code, 128 runs (167 atoms): 122 to 805 s each on 16 vCPUs (AMD EPYC, Intel Xeon).", "HSE06 single point in our DFT code, 4 runs (167 atoms): 458 to 646 s each on 16 vCPUs (AMD EPYC)."]}